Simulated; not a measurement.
{"formula": "C12H8Cl2N2Pb", "space_group": "C2/c", "property": "electric field gradients and quadrupole couplings", "method": {"name": "r²SCAN+rVV10", "program": "dft", "known_error": "In our tests on 74 crystals, 83 quadrupole couplings of various elements lay typically 10% from the measured ones, and within 25% four times in five, though small ones can be far off."}, "notes": ["The gradients are for atoms at rest. Vzz is the tensor's principal value of largest size. A coupling is the size of eQVzz/h, for the isotope's tabulated quadrupole moment Q (Stone, IAEA, INDC(NDS)-0833, 2021). A site's number counts its element's sites in the structure's order.", "Spin–orbit coupling is left out, which can move the gradients at and beside Pb. In our tests it moved some heavy elements' by next to nothing, and Bi's in Bi₂Se₃ by over half.", "We haven't compared a gradient at Pb with measurement, so the known error doesn't cover it.", "Our tests had no ²H, and no ¹⁴N in a molecule. Where water or a CH₃, NH₃ or NH₄ group turns, a measured coupling is an average, and can be far smaller.", "The remaining notes are on the crystal's structure and ground state.", "Without spin–orbit coupling, the gap in r²SCAN+rVV10 of a halide of Tl or Pb is typically about 10% too narrow."], "caution": "Some of these results are doubtful; see the notes after them.", "values": {"sites": {"N": {"Vzz_1e21_V_per_m2": -6.9, "asymmetry": 0.09, "isotope": "14N", "quadrupole_coupling_size_MHz": 3.41, "highest_NQR_line_MHz": 2.63}, "H1": {"Vzz_1e21_V_per_m2": 2.71, "asymmetry": 0.07, "isotope": "2H", "quadrupole_coupling_size_MHz": 0.187, "highest_NQR_line_MHz": 0.144}, "H2": {"Vzz_1e21_V_per_m2": 2.68, "asymmetry": 0.07, "isotope": "2H", "quadrupole_coupling_size_MHz": 0.185, "highest_NQR_line_MHz": 0.142}, "H3": {"Vzz_1e21_V_per_m2": 2.81, "asymmetry": 0.05, "isotope": "2H", "quadrupole_coupling_size_MHz": 0.194, "highest_NQR_line_MHz": 0.148}, "H4": {"Vzz_1e21_V_per_m2": 2.73, "asymmetry": 0.06, "isotope": "2H", "quadrupole_coupling_size_MHz": 0.189, "highest_NQR_line_MHz": 0.144}, "Pb": {"Vzz_1e21_V_per_m2": -13.8, "asymmetry": 0.31}, "C1": {"Vzz_1e21_V_per_m2": 3.1, "asymmetry": 0.4}, "C2": {"Vzz_1e21_V_per_m2": -2.09, "asymmetry": 0.98}, "C3": {"Vzz_1e21_V_per_m2": 2.93, "asymmetry": 0.16}, "C4": {"Vzz_1e21_V_per_m2": 3.37, "asymmetry": 0.74}, "C5": {"Vzz_1e21_V_per_m2": 3.85, "asymmetry": 0.18}, "C6": {"Vzz_1e21_V_per_m2": 3.24, "asymmetry": 0.16}, "Cl": {"Vzz_1e21_V_per_m2": -4.12, "asymmetry": 0.82, "Vzz_axis": "at 16° to the line to its nearest atom, an H", "isotope": "35Cl", "quadrupole_coupling_size_MHz": 8.14, "highest_NQR_line_MHz": 4.5}}}, "structure": {"cell": {"a": 15.591, "b": 10.128, "c": 8.1, "beta": 103.99}, "sites": [["N", "8f", 0.0718, 0.245, 0.3884], ["H", "8f", 0.0676, 0.2061, 0.8685], ["H", "8f", 0.1652, 0.341, 0.5698], ["H", "8f", 0.1838, 0.0828, 0.0695], ["H", "8f", 0.2427, 0.1344, 0.6938], ["Pb", "4e", 0, 0.4532, 0.25], ["C", "8f", 0.037, 0.1145, 0.8145], ["C", "8f", 0.0382, 0.1285, 0.3205], ["C", "8f", 0.0763, 0.0064, 0.3851], ["C", "8f", 0.1421, 0.2448, 0.5187], ["C", "8f", 0.1524, 0.0095, 0.52], ["C", "8f", 0.1851, 0.1289, 0.5878], ["Cl", "8f", 0.1253, 0.4118, 0.048]], "relaxed_in": "r²SCAN+rVV10", "starting_structure": "a measured one from the Crystallography Open Database"}, "ground_state": {"method": "r²SCAN+rVV10", "program": "dft", "energy_above_hull_meV_per_atom": 183, "magnetic_order": "none"}, "notes_on_the_results": {"notes": ["By Löwdin's projections, Cl's p orbital along the axis of Vzz holds 1.92 electrons, and the two across it 1.83 each on average. These counts move charge from anions to cations, so they compare only between sites with like neighbours, and to about 0.03 electron. In our tests an imbalance of under 0.2 electron followed the gradient poorly.", "Where the asymmetry is near 1, Vzz's sign and axis say little."]}, "run_times": {"this_property": ["r²SCAN+rVV10 single point with electric field gradients (50 atoms, 64 k-points): 22 s on 16 vCPUs (AMD EPYC).", "r²SCAN+rVV10 single point (50 atoms, 64 k-points): 26 s on 16 vCPUs (AMD EPYC).", "Together these used 13 vCPU-minutes."]}}